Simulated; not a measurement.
{"formula": "C19H20O4", "space_group": "P1", "property": "band gap under pressure", "method": {"name": "r²SCAN+rVV10, from cells of slightly less and more volume with the shape and atoms relaxed, at 0 K", "program": "dft", "known_error": "In our tests of r²SCAN on nine mostly stiff crystals without moments, the gap's dE/d ln V was on average 1.0 eV from the measured one and its dE/dP 7 meV per GPa, though a soft crystal's error per GPa can be many times that."}, "notes": ["Its molecules, chains or layers are only weakly bound to one another, so the modulus, and any slope per GPa, is rough.", "The remaining notes are on the crystal's structure and ground state.", "In a crystal of molecules, the gap in r²SCAN+rVV10 was typically 35 to 45% narrower than by G₀W₀ in our tests."], "values": {"gap_slope_with_pressure_meV_per_GPa": -145, "gap_slope_with_log_volume_eV": 1.88, "least_direct_gap_slope_with_log_volume_eV": 1.82, "hydrostatic_bulk_modulus_GPa": 12.9}, "structure": {"cell": {"a": 5.175, "b": 7.5, "c": 9.775, "alpha": 77.64, "beta": 83.5, "gamma": 87.7}, "sites": [["C", "1a", 0, 0, 0], ["C", "1a", -0.0138, 0.8994, 0.5497], ["C", "1a", -0.0084, 0.7274, 0.6373], ["C", "1a", 0.1326, 0.5612, 0.2819], ["C", "1a", 0.1482, 0.218, 0.4584], ["C", "1a", 0.1593, 0.7541, 0.1927], ["C", "1a", 0.1682, 0.0308, 0.5533], ["C", "1a", 0.1735, 0.4031, 0.2006], ["C", "1a", 0.1784, 0.6835, 0.7315], ["C", "1a", 0.1866, 0.2135, 0.2984], ["C", "1a", 0.3089, 0.5287, 0.397], ["C", "1a", 0.3171, 0.3643, 0.482], ["C", "1a", 0.3547, 0.9849, 0.6476], ["C", "1a", 0.359, 0.8132, 0.7364], ["C", "1a", 0.4302, 0.4185, 0.1101], ["C", "1a", 0.454, 0.1404, 0.258], ["C", "1a", 0.8115, 0.0619, 0.8924], ["C", "1a", 0.8447, 0.2583, 0.8135], ["C", "1a", 0.9755, 0.8043, 0.0801], ["H", "1a", 0.0363, 0.2779, 0.7537], ["H", "1a", 0.006, 0.7181, 0.002], ["H", "1a", 0.0216, 0.4102, 0.1304], ["H", "1a", 0.0443, 0.1223, 0.2769], ["H", "1a", 0.1239, 0.8459, 0.2659], ["H", "1a", 0.1837, 0.55, 0.801], ["H", "1a", 0.3594, 0.7769, 0.1449], ["H", "1a", 0.4195, 0.6424, 0.4111], ["H", "1a", 0.4356, 0.339, 0.5688], ["H", "1a", 0.5005, 0.0817, 0.6534], ["H", "1a", 0.5034, 0.7799, 0.8101], ["H", "1a", 0.6146, 0.0393, 0.947], ["H", "1a", 0.6976, 0.2968, 0.7402], ["H", "1a", 0.8231, 0.3517, 0.8856], ["H", "1a", 0.7725, 0.7842, 0.1254], ["H", "1a", 0.8355, 0.9672, 0.8204], ["H", "1a", 0.8366, 0.9323, 0.4786], ["H", "1a", 0.8477, 0.628, 0.633], ["H", "1a", 0.9302, 0.546, 0.3317], ["H", "1a", 0.9442, 0.264, 0.4753], ["O", "1a", 0.1634, 0.101, 0.0213], ["O", "1a", 0.5107, 0.5388, 0.0154], ["O", "1a", 0.5598, 0.9994, 0.3052], ["O", "1a", 0.5861, 0.2667, 0.152]], "relaxed_in": "r²SCAN+rVV10", "starting_structure": "a measured one from the Crystallography Open Database"}, "ground_state": {"method": "r²SCAN+rVV10", "program": "dft", "energy_above_hull_meV_per_atom": 170, "band_gap_eV": 4.09, "magnetic_order": "none"}, "notes_on_the_results": {"notes": ["With 2% less and more volume (steps of 0.02 in ln V), and the shape and atoms relaxed, the pressure changes by +0.28 and −0.23 GPa, which is a bulk modulus of 12.9 GPa. Each 1% of volume changes a by 0.48%, b by 0.25% and c by 0.29%, and the angles too.", "The r²SCAN+rVV10 gap changes by −40 meV when squeezed and by +35 meV when stretched, so dE/d ln V is 1.88 eV and dE/dP is −145.5 meV per GPa.", "The least direct gap changes by −39 meV when squeezed and by +34 meV when stretched, so its dE/d ln V is 1.82 eV and its dE/dP is −140.8 meV per GPa.", "The remaining notes are on the crystal's structure and ground state.", "Its volume ends 8% smaller than in the measured structure from which it began. The calculation leaves out thermal and zero-point expansion."]}, "run_times": {"this_property": ["r²SCAN+rVV10 relaxation in a fixed cell, 11 runs (43 atoms, 105 k-points): from 37 s (1 step) to 3.8 min (10 steps) on 16 vCPUs, summing to 23 min.", "r²SCAN+rVV10 single point with band energies, 3 runs (43 atoms): from 13 s (30 k-points, bands at 76 k-points) to 23 s (30 k-points, bands at 77 k-points) on 16 vCPUs, summing to 52 s.", "Together these used 6.4 vCPU-hours."]}}